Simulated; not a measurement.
{"formula": "Mg4CdTe5", "space_group": "P3m1", "property": "spin–orbit splittings at the band edges", "method": {"name": "r²SCAN with spin–orbit coupling", "program": "dft", "known_error": "In our tests on 11 semiconductors with no atom heavier than tellurium, r²SCAN's split-off energies were typically 5% under the measured ones (in Carrier and Wei, arXiv:cond-mat/0403409), while its gaps are usually too narrow, and its spin splittings have had only one test against measurement (Sakano et al., arXiv:1205.3005)."}, "notes": ["The bands, and so the gap, were made self-consistent with spin–orbit coupling, with no atom moved.", "The remaining notes are on the crystal's structure and ground state.", "The gap in r²SCAN+rVV10 is typically 20 to 30% too narrow, by our tests.", "With spin–orbit coupling a gap in r²SCAN+rVV10 is usually too narrow, so it needn't be nearer the real one than the gap without."], "caution": "The crystal's structure or ground state is in some doubt; see the notes after the results.", "values": {"r²SCAN_gap_without_the_coupling_eV": 2.16, "r²SCAN_gap_with_the_coupling_eV": 1.91, "valence_top_at": "Γ", "conduction_bottom_at": "Γ", "valence_spin_splitting_meV": 0, "valence_spin_splitting_coefficient_α_eV_Å": "under 0.05", "conduction_spin_splitting_meV": 0, "conduction_spin_splitting_coefficient_α_eV_Å": 0.3}, "structure": {"cell": {"a": 4.57, "c": 37.234}, "sites": [["Mg", "1a", 0, 0, 0], ["Mg", "1a", 0, 0, 0.199], ["Mg", "1a", 0, 0, 0.3981], ["Mg", "1a", 0, 0, 0.5997], ["Mg", "1a", 0, 0, 0.8012], ["Mg", "1b", "1/3", "2/3", 0.0995], ["Mg", "1b", "1/3", "2/3", 0.2986], ["Mg", "1b", "1/3", "2/3", 0.9005], ["Cd", "1b", "1/3", "2/3", 0.498], ["Cd", "1b", "1/3", "2/3", 0.6995], ["Te", "1a", 0, 0, 0.124], ["Te", "1a", 0, 0, 0.323], ["Te", "1a", 0, 0, 0.5247], ["Te", "1a", 0, 0, 0.7261], ["Te", "1a", 0, 0, 0.925], ["Te", "1b", "1/3", "2/3", 0.0245], ["Te", "1b", "1/3", "2/3", 0.2235], ["Te", "1b", "1/3", "2/3", 0.4221], ["Te", "1b", "1/3", "2/3", 0.6236], ["Te", "1b", "1/3", "2/3", 0.8254]], "relaxed_in": "r²SCAN+rVV10", "starting_structure": "a calculated one from the Alexandria database"}, "ground_state": {"method": "r²SCAN+rVV10", "program": "dft", "energy_above_hull_meV_per_atom": 1, "magnetic_order": "none"}, "notes_on_the_results": {"notes": ["Without the coupling, neither edge is a threefold level that lies clear of the other bands, so no split-off energy is given.", "Spins at the valence edge: the band's two branches lie within 1 meV of each other. Near Γ they have no splitting that is linear in k, or one with a coefficient under 0.05 eV Å.", "Spins at the conduction edge: the band's two branches lie within 1 meV of each other. Near Γ they part by 2αk, with a linear coefficient α of 0.30 eV Å across [0 0 1] and next to nothing along it. The spins circle round the point at right angles to k, in Rashba's pattern. Their component along any one axis makes up at most 50% of their squared length, with each direction of k weighted by its splitting squared. Rashba's pattern makes up 100% of the spins' squared length, with the same weights.", "The remaining notes are on the crystal's structure and ground state.", "The ground state's band edges weren't searched for again with spin–orbit coupling, so its gap with that may be too wide."]}, "run_times": {"this_property": ["r²SCAN single point, 2 runs (20 atoms): 17 s (25 k-points) and 31 s (64 k-points) on 4 vCPUs (AMD EPYC).", "r²SCAN single point with band energies (20 atoms, 25 k-points, bands at 26 k-points): 19 s on 16 vCPUs (AMD EPYC).", "r²SCAN single point with band energies (20 atoms, 25 k-points, bands at 6 k-points): 27 s on 4 vCPUs (AMD EPYC).", "r²SCAN+SOC single point with band energies (20 atoms, 25 k-points, with a search for the band edges over many further k-points): 2.1 min on 16 vCPUs (AMD EPYC).", "Together these used 44 vCPU-minutes."]}}